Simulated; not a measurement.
{"formula": "Sr3Si2P4", "space_group": "C2/c", "property": "dielectric response", "method": {"name": "r²SCAN perturbation theory for the field, and r²SCAN+rVV10 finite displacements for the vibrations, at 0 K", "program": "dft", "known_error": "In our tests against measurements, in r²SCAN, electronic permittivities of main-group and closed-shell compounds were typically 4% too high (65 crystals), and static ones under 20 were 4% off (85, mostly measured at room temperature)."}, "notes": ["In our tests on crystals that have gaps under 1.5 eV and no Pb or Bi, the electronic permittivity was up to 40% off.", "The indices and the reflectance, at normal incidence, hold well below the gap and above the vibrations, and the polarisability is by Clausius and Mossotti's relation. A single permittivity is a mean over directions, and the single index and the reflectance follow from the mean electronic permittivity. The principal indices are listed lowest first, and the birefringence is their spread.", "Tensors have x along a and y in the plane of a and b, and a Born tensor is that of the atom at its site's listed position, with a row for each direction of the field. An element's sites are numbered in the structure's order.", "The listed frequencies are harmonic, at Γ and transverse, with each degenerate set given once. Stability away from Γ wasn't calculated.", "The remaining notes are on the crystal's structure and ground state.", "The gap in r²SCAN+rVV10 is typically 20 to 30% too narrow, by our tests."], "caution": "Some of these results are doubtful; see the notes after them.", "values": {"static_permittivity": 14.1, "electronic_permittivity": 7.7, "ionic_permittivity": 6.36, "refractive_index": 2.77, "principal_refractive_indices": [2.718, 2.753, 2.85], "birefringence": 0.132, "reflectance_below_the_gap": 0.221, "electronic_polarisability_Å3_per_formula_unit": 36.8, "static_permittivity_tensor": [[13.2, 0, -0.6], [0, 14.3, 0], [-0.6, 0, 14.7]], "electronic_permittivity_tensor": [[7.53, 0, 0.09], [0, 8.12, 0], [0.09, 0, 7.44]], "born_charges_e": [{"site": "Sr1", "mean": 2.48, "tensor": [[2.39, 0, 0.45], [0, 2.9, 0], [0.24, 0, 2.16]]}, {"site": "Sr2", "mean": 2.48, "tensor": [[2.33, 0, -0.22], [0, 2.66, 0], [-0.06, 0, 2.45]]}, {"site": "Sr3", "mean": 2.42, "tensor": [[2.96, 0, -0.35], [0, 1.59, 0], [-0.47, 0, 2.7]]}, {"site": "Si", "mean": 1.83, "tensor": [[1.3, 0.28, -0.13], [0.54, 2.52, -0.86], [-0.07, -0.96, 1.67]]}, {"site": "P1", "mean": -2.96, "tensor": [[-2.94, -0.57, 0.02], [-0.72, -3.48, 0.26], [0.06, 0.37, -2.45]]}, {"site": "P2", "mean": -2.57, "tensor": [[-2.2, 0.27, 0.18], [0.21, -2.62, 0.21], [0.15, 0.22, -2.88]]}], "infrared_active_frequencies_cm-1": [71, 101, 102, 108, 121, 121, 131, 148, 161, 173, 185, 217, 222, 230, 232, 238, 263, 318, 331, 427, 429, 438, 441, 502], "permittivity_that_each_adds": [0.54, 0.08, 0.2, 0.32, 0.31, 0.59, 0.11, 0.77, 0.64, 0.02, 0.27, 0.14, 0.18, 0.03, 0.34, 0.13, 0.62, 0.0, 0.18, 0.21, 0.21, 0.34, 0.12, 0.02], "other_optical_frequencies_cm-1": [71, 81, 81, 106, 108, 109, 117, 132, 136, 161, 169, 201, 206, 207, 221, 234, 243, 245, 253, 255, 333, 354, 358, 360, 462, 469, 502], "highest_polar_longitudinal_frequency_cm-1": 507}, "structure": {"cell": {"a": 9.009, "b": 16.35, "c": 7.184, "beta": 122.34}, "sites": [["Sr", "4e", 0, 0.0575, 0.25], ["Sr", "4e", 0, 0.5646, 0.25], ["Sr", "4e", 0, 0.8118, 0.25], ["Si", "8f", 0.1542, 0.32, 0.3462], ["P", "8f", 0.2451, 0.4307, 0.2546], ["P", "8f", 0.2467, 0.1973, 0.2867]], "relaxed_in": "r²SCAN+rVV10", "starting_structure": "a guess, made by putting other elements into another crystal's structure, and relaxing or resizing it with learned potentials"}, "ground_state": {"method": "r²SCAN+rVV10", "program": "dft", "energy_above_hull_meV_per_atom": 0, "magnetic_order": "none"}, "notes_on_the_results": {"notes": ["The least direct gap is only 1.37 eV in r²SCAN+rVV10, whose gaps are usually too narrow, so the electronic permittivity and the figures that grow with it may be too large. In our tests r²SCAN's ε∞ was 7% above measurement in GaAs, but 29% in Cu₂O, whose band edge has d states.", "Of the 6.36 that the ions add to the mean permittivity, 0.77 comes from the vibration at 148 cm⁻¹ (kinetic energy 76% Sr and 17% P), 0.64 from that at 161 cm⁻¹ (40% Sr, 34% P and 26% Si) and 0.62 from that at 263 cm⁻¹ (65% P and 31% Si). The lowest vibration that adds 0.1 or more is at 71 cm⁻¹ (93% Sr), and adds 0.54. The polar vibrations' mean frequency, weighted by what each adds and taken over inverse squares, is 139 cm⁻¹.", "The lowest optical vibration's kinetic energy is 84% Sr and 13% P, and the highest one's 89% Si and 11% P.", "The structure's symmetry forbids piezoelectricity."]}, "run_times": {"this_property": ["r²SCAN+rVV10 finite-difference Γ-point phonons with their ground state (18 atoms, 63 k-points): 5.3 min on 16 vCPUs (Intel Xeon).", "r²SCAN DFPT permittivity and Born charges with their ground state (18 atoms, 63 k-points, further k-points of its own for the field's response): 64 s on 16 vCPUs (AMD EPYC).", "Together these used 1.7 vCPU-hours."]}}